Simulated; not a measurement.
{"formula": "Rb3HTe", "space_group": "Pm-3m", "property": "effective masses", "method": {"name": "r²SCAN+rVV10 without spin–orbit coupling or phonons, as the bare bands' conductivity masses, averaged over each edge's carriers at 300 K", "program": "The DFT code and BoltzTraP2 26.3.1", "known_error": "In our tests against HSE06 with spin–orbit coupling, r²SCAN's mean masses were 8% off for the electrons of 12 semiconductors and 13% off for the holes of nine, which were mostly too light."}, "notes": ["The distance to the next band is the least at one k-point, among the states within 0.1 eV of the edge.", "Spin–orbit coupling on its heavy atoms can change the masses markedly.", "Spin–orbit coupling splits a degenerate valence top, and in our tests on nine cubic crystals made the holes' density-of-states mass 1.8 times lighter.", "The remaining notes are on the crystal's structure and ground state.", "The gap in r²SCAN+rVV10 is typically 20 to 30% too narrow, by our tests.", "With spin–orbit coupling a gap in r²SCAN+rVV10 is usually too narrow, so it needn't be nearer the real one than the gap without."], "caution": "Some of these results are doubtful; see the notes after them.", "values": {"electron_mass_mₑ": 0.44, "electron_density_of_states_mass_mₑ": 0.91, "effective_density_of_conduction_states_at_300_K_per_cm3": 2.2e+19, "conduction_bottom_at": "R", "distance_to_the_next_conduction_band_eV": 0.0, "hole_mass_mₑ": 1.4, "hole_density_of_states_mass_mₑ": 3.0, "effective_density_of_valence_states_at_300_K_per_cm3": 1.3e+20, "valence_top_at": "Γ", "distance_to_the_next_valence_band_eV": 0.0}, "structure": {"cell": {"a": 5.544}, "sites": [["Rb", "3c", 0, 0.5, 0.5], ["H", "1b", 0.5, 0.5, 0.5], ["Te", "1a", 0, 0, 0]], "relaxed_in": "r²SCAN+rVV10", "starting_structure": "a calculated one from the Alexandria database"}, "ground_state": {"method": "r²SCAN+rVV10", "program": "dft", "energy_above_hull_meV_per_atom": 0, "magnetic_order": "none"}, "notes_on_the_results": {"notes": ["Three bands meet at the conduction bottom, to within 5 meV.", "Three bands meet at the valence top, to within 5 meV.", "HSE06 puts the conduction bottom at Γ, so the electrons' masses may differ from these."]}, "run_times": {"this_property": ["r²SCAN+rVV10 single point with band energies, 4 runs (5 atoms, 54 k-points): from 4 s (bands at 28 k-points) to 6 s (bands at 98 k-points) on 4 vCPUs (AMD EPYC), summing to 20 s.", "r²SCAN+rVV10 single point with band energies, 2 runs (5 atoms, 54 k-points, bands at 320 k-points): 6 s each on 16 vCPUs (AMD EPYC).", "BoltzTraP2, band interpolation and Boltzmann transport (5 atoms, 7 bands, 232 irreducible k-points): 12 s on 4 vCPUs (Intel Xeon).", "Together these used 5.3 vCPU-minutes."]}}